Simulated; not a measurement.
{"formula": "Ba2CePaP4", "space_group": "P2/m", "property": "orbital make-up of the electronic states", "method": {"name": "r²SCAN+rVV10, with Löwdin's projections of the states", "program": "our DFT code", "known_error": "In our tests on 61 crystals, our DFT code and VASP agreed within 0.05 eV on a centre and 1 point on a share nine times in ten, but another choice of orbitals often changes a share by 10 to 60% of itself, and typically moves a centre by 0.1 eV, or by 0.3 for an early metal's d and 0.7 for a metal's p."}, "notes": ["Our DFT code projects the states on free atoms' orbitals, made orthogonal by Löwdin's method, and our own script averages over energy, so counts and shares are approximate.", "A shell's centre is the mean energy of the middle 80% of its filled states, over all its element's atoms, and its marks are the means around their 10% and 90% points. Its count includes its share of the bonds, so a formally empty shell has one too.", "Energies are from the Fermi level, and states are counted down to −12 eV, or −17 for Ba 5p, Ce 5d, Pa 6d and P 3p. A shell may have gaps between its marks, so its centre is a mean and needn't be a level. Weight in a distant band can pull a mark far out, and the centre too.", "In reality the 5f states of Pa are much changed by spin–orbit coupling and by correlation, which are left out, so their figures are only a rough guide.", "Densities of states are of both spins, and are converged to about 5%, except beside narrow peaks and in dips. Those at the Fermi level are averaged over about 0.1 eV, so beside a steep edge they take in its tail.", "The rest of the states lies in shells that aren't named, such as most elements' outer s, or in no orbital, as between the atoms. Most metals' empty p shells aren't projected on, so their neighbours' counts and shares take in part of that weight.", "The empty d shell of Ba is projected on for the shares, and not for the counts.", "The d shells of Ba, Ce and Pa are wide enough to take in part of the neighbours' states, so their weight in the filled states and at the Fermi level can be too high.", "These states are calculated without spin–orbit coupling, which would split Ba 5p and Ce 4f.", "The remaining notes are on the crystal's structure and ground state.", "Few compounds of Pa have been made, so a missing competing phase is likelier than usual.", "r²SCAN leaves the 4f electron of trivalent Ce at the Fermi level, which can make an insulator a metal. A partly filled 4f shell has several states in r²SCAN, and a calculation can end in one that is up to 0.1 eV per atom above the lowest.", "DFT can miss strong correlation in the 5f bands of protactinium, so the real states at the Fermi level may be quite different.", "r²SCAN+rVV10 can give a metal moments that are too large, or that the real one lacks, and can choose the wrong order."], "caution": "The crystal's structure or ground state is in some doubt; see the notes after the results.", "values": {"filled_shells": {"Ba 5p": {"electrons_per_atom": 6.0, "centre_eV": -13.44, "lower_mark_eV": -13.9, "upper_mark_eV": -12.5}, "Ce 5d": {"electrons_per_atom": 2.0, "centre_eV": null, "lower_mark_eV": null, "upper_mark_eV": -1.4}, "Ce 4f": {"electrons_per_atom": 1.1, "centre_eV": -0.33, "lower_mark_eV": -1.6, "upper_mark_eV": 0.0}, "Pa 6d": {"electrons_per_atom": 2.9, "centre_eV": null, "lower_mark_eV": null, "upper_mark_eV": -1.8}, "Pa 5f": {"electrons_per_atom": 1.5, "centre_eV": -1.57, "lower_mark_eV": -3.3, "upper_mark_eV": -1.1}, "P 3p": {"electrons_per_atom": 4.1, "centre_eV": -2.09, "lower_mark_eV": -3.2, "upper_mark_eV": -1.2}}, "states_at_the_fermi_level_per_eV_per_atom": 0.5, "mean_states_per_eV_per_atom_in_ranges_from_the_fermi_level": {"−1.5 to 0 eV": 0.57, "−0.3 to 0 eV": 0.41, "0 to 0.3 eV": 0.29, "0 to 1.5 eV": 1.7}, "shares_at_the_fermi_level_percent": {"Ce 4f": 76, "Ba 5d": 10, "Pa 5f": 4, "Pa 6d": 4, "Ce 5d": 3, "P 3p": 1, "the rest": 1}, "states_at_the_fermi_level_per_eV_per_atom_of_its_element": {"Ba 5d": 0.2, "Ce 5d": 0.13, "Ce 4f": 3.05, "Pa 6d": 0.15, "Pa 5f": 0.16, "P 3p": 0.013}}, "structure": {"cell": {"a": 7.363, "b": 4.26, "c": 7.687, "beta": 108.6}, "sites": [["Ba", "1a", 0, 0, 0], ["Ba", "1e", 0.5, 0.5, 0], ["Ce", "1f", 0, 0.5, 0.5], ["Pa", "1g", 0.5, 0, 0.5], ["P", "2m", 0.252, 0, 0.706], ["P", "2n", 0.2789, 0.5, 0.2978]], "relaxed_in": "r²SCAN+rVV10", "starting_structure": "a calculated one from the Alexandria database"}, "ground_state": {"method": "r²SCAN+rVV10", "program": "our DFT code", "energy_above_hull_meV_per_atom": 1, "magnetic_order": "ferromagnetic", "kind_of_order_is_decided_in_this_method": false}, "notes_on_the_results": {"notes": ["Part of Ce 5d lies far down, among the s bands, which pull its lower mark down to −9.4 eV, and can pull its centre too, which comes out at −2.97 eV, so neither is given as a value.", "Part of Pa 6d lies far down, among the s bands, which pull its lower mark down to −9.6 eV, and can pull its centre too, which comes out at −3.65 eV, so neither is given as a value.", "Within 1.5 eV of the Fermi level the density of states, per eV and atom and averaged over about 0.1 eV, is highest (3.27) at +0.80 eV. It stays above half of that from +0.48 to +1.13 eV. Unaveraged, it is under 0.002, as in a gap or a very light band, from about −0.64 to −0.24 eV.", "The remaining notes are on the crystal's structure and ground state.", "The magnetic order is undecided, since the lowest states are too close to rank with confidence."]}, "run_times": {"this_property": ["Our DFT code, r²SCAN+rVV10 single point with density of states, 2 runs (8 atoms, 200 k-points, 1,440-point k-mesh for the density of states, spin-polarised): 2.2 to 2.5 min each on 16 vCPUs (Intel Xeon).", "Of these, the runs added for the analysis of the shells (methods run: r²SCAN+rVV10) used 41 vCPU-minutes.", "Of these, the runs added for the analysis of the Fermi level (methods run: r²SCAN+rVV10) used 35 vCPU-minutes.", "A calculation may also rest on runs that weren't added for it."]}}